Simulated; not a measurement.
{"series": "A molecule breaks one of a surface atom's bonds (the etchant: HF; the proton's relay: none; the surface: α-cristobalite SiO₂(101) with 4.9 single silanols per nm²; the site: 1; the atom's end groups at first: F; the reacting element: Ge; the kind of bond: one to the solid; the earlier steps' gas: HF)", "what_changes": "the number of earlier steps on that atom", "about": "These values are gathered from the members' own records, and the series may have further members that aren't given here. A pair of members is compared in the methods that have both. The methods disagree on it if two put it in opposite orders, each by more than any stated margin, and it's otherwise too close to tell if one is within that margin. Signs are counted likewise. A percentage is null where the mean size is within the margin. Agreement between methods doesn't show that they're right.", "quantities": [{"quantity": "the barrier from the lowest earlier minimum on the surface to the saddle, in eV", "methods_and_checks": [{"for": ["0, (*O)₃GeF, bond to *O (a back bond)", "1, (*O)₂GeF₂, bond to *O (a back bond)"], "about": "Plane-wave PAW DFT on slabs in VASP 6.6.1, with no zero-point terms. A learned potential proposed the structures, r²SCAN+rVV10 converged them, and any other method is a single point on those. Where 17 saddles from the same search were set against experiments, mostly for small molecules on silicon and metals, r²SCAN+rVV10's energy from the gas was off by 0.38 eV on average (70% of their mean size), and too low in 16. Against seven measured activation energies of eliminations from silanes, halodisilanes and germanes in the gas, r²SCAN+rVV10 with zero-point terms was off by 0.18 eV on average (8%), and missed our mark on the changes between like reactions (0.28 eV off, or about 100% of their mean size). On those molecules ωB97M-V (7%) and CCSD(T) (5%) met our marks. The highest step of one atom's removal didn't predict the measured activation energies of eight whole etches of Si and SiO₂, and missed our mark. Three of those, all by halogens or their atoms, had a stage for which no path to a stable product was found, and the other five were off by 0.8 eV on average (about 80%). These checks, and any counts of repeated searches, are from calculations in our DFT code, another code. The quickest 26 of 28 steps that were searched afresh in both codes had the same sort of outcome, though in one a search found only a part of the path. Their r²SCAN+rVV10 barriers and other energies differed by a mean 0.018 eV (under 2%), and by at most 0.05 eV but for two reaction energies (0.13 and 0.28 eV), whose searches probably found different products. The other 2 weren't compared. RPBE has no dispersion term, so can put a state that dispersion binds, as it does a large adsorbed molecule, far too high. The methods' agreement is therefore also counted without it. A value “on a cluster” is a hybrid's on the slab, corrected to the named method on a cluster that is cut from it, and so isn't independent of that hybrid's."}, {"for": ["2, (*O)GeF₃, bond to *O (a back bond)"], "about": "Plane-wave PAW DFT on slabs in VASP 6.6.1, with no zero-point terms. A learned potential proposed the structures, r²SCAN+rVV10 converged them, and any other method is a single point on those. Where 17 saddles from the same search were set against experiments, mostly for small molecules on silicon and metals, r²SCAN+rVV10's energy from the gas was off by 0.38 eV on average (70% of their mean size), and too low in 16. Against seven measured activation energies of eliminations from silanes, halodisilanes and germanes in the gas, r²SCAN+rVV10 with zero-point terms was off by 0.18 eV on average (8%), and missed our mark on the changes between like reactions (0.28 eV off, or about 100% of their mean size). On those molecules ωB97M-V (7%) and CCSD(T) (5%) met our marks. The highest step of one atom's removal didn't predict the measured activation energies of eight whole etches of Si and SiO₂, and missed our mark. Three of those, all by halogens or their atoms, had a stage for which no path to a stable product was found, and the other five were off by 0.8 eV on average (about 80%). These checks, and any counts of repeated searches, are from calculations in our DFT code, another code. The quickest 26 of 28 steps that were searched afresh in both codes had the same sort of outcome, though in one a search found only a part of the path. Their r²SCAN+rVV10 barriers and other energies differed by a mean 0.018 eV (under 2%), and by at most 0.05 eV but for two reaction energies (0.13 and 0.28 eV), whose searches probably found different products. The other 2 weren't compared. RPBE has no dispersion term, so can put a state that dispersion binds, as it does a large adsorbed molecule, far too high. The methods' agreement is therefore also counted without it."}], "members": [{"member": "0, (*O)₃GeF, bond to *O (a back bond)", "r²SCAN+rVV10": 1.11, "CCSD(T) on a cluster": 1.43, "HSE06-D3(BJ)": 1.26, "rev-vdW-DF2": 1.13, "RPBE": 1.21, "ωB97M-V on a cluster": 1.27}, {"member": "1, (*O)₂GeF₂, bond to *O (a back bond)", "r²SCAN+rVV10": 0.81, "HSE06-D3(BJ)": 0.97, "rev-vdW-DF2": 0.85, "RPBE": 1.0, "ωB97M-V on a cluster": 0.95}, {"member": "2, (*O)GeF₃, bond to *O (a back bond)", "note": "Its own record lists a doubt. It counts from an adsorbed form off the path, in which the gas lies 5.3 Å from the nearest of the surface's reacting atoms, and 0.41 eV of it in r²SCAN+rVV10 is only the rise from there to the path's start. It counts from a form of the surface 0.27 eV below the prepared one.", "r²SCAN+rVV10": 0.87, "HSE06-D3(BJ)": 1.09, "rev-vdW-DF2": 0.91, "RPBE": 1.16}], "agreement": {"margin": 0.03, "all methods but CCSD(T) on a cluster and RPBE and ωB97M-V on a cluster": {"on_each_member's_sign": {"agree": 3, "disagree": 0}, "on_each_pair's_order": {"agree": 3, "disagree": 0}}, "all methods": {"on_each_member's_sign": {"agree": 3, "disagree": 0}, "on_each_pair's_order": {"agree": 3, "disagree": 0}}, "HSE06-D3(BJ) against r²SCAN+rVV10": {"on_each_member's_sign": {"agree": 3, "disagree": 0}, "on_each_pair's_order": {"agree": 3, "disagree": 0}, "mean_difference": 0.177, "mean_absolute_difference_as_percent_of_the_mean_size": 19.0, "mean_absolute_difference_in_changes_between_members_as_percent_of_their_mean_size": 23.3}, "rev-vdW-DF2 against r²SCAN+rVV10": {"on_each_member's_sign": {"agree": 3, "disagree": 0}, "on_each_pair's_order": {"agree": 3, "disagree": 0}, "mean_difference": 0.0333, "mean_absolute_difference_as_percent_of_the_mean_size": 3.6, "mean_absolute_difference_in_changes_between_members_as_percent_of_their_mean_size": 6.7}, "RPBE against r²SCAN+rVV10": {"on_each_member's_sign": {"agree": 3, "disagree": 0}, "on_each_pair's_order": {"agree": 3, "disagree": 0}, "mean_difference": 0.193, "mean_absolute_difference_as_percent_of_the_mean_size": 20.8, "mean_absolute_difference_in_changes_between_members_as_percent_of_their_mean_size": 63.3}, "ωB97M-V on a cluster against r²SCAN+rVV10": {"on_each_member's_sign": {"agree": 2, "disagree": 0}, "on_each_pair's_order": {"agree": 1, "disagree": 0}, "mean_difference": 0.15, "mean_absolute_difference_as_percent_of_the_mean_size": 15.6, "mean_absolute_difference_in_changes_between_members_as_percent_of_their_mean_size": 6.7}}}, {"quantity": "the largest rise on the whole way from the reactants to the products, any desorption included, in eV", "methods_and_checks": [{"for": ["0, (*O)₃GeF, bond to *O (a back bond)", "1, (*O)₂GeF₂, bond to *O (a back bond)"], "about": "Plane-wave PAW DFT on slabs in VASP 6.6.1, with no zero-point terms. A learned potential proposed the structures, r²SCAN+rVV10 converged them, and any other method is a single point on those. Where 17 saddles from the same search were set against experiments, mostly for small molecules on silicon and metals, r²SCAN+rVV10's energy from the gas was off by 0.38 eV on average (70% of their mean size), and too low in 16. Against seven measured activation energies of eliminations from silanes, halodisilanes and germanes in the gas, r²SCAN+rVV10 with zero-point terms was off by 0.18 eV on average (8%), and missed our mark on the changes between like reactions (0.28 eV off, or about 100% of their mean size). On those molecules ωB97M-V (7%) and CCSD(T) (5%) met our marks. The highest step of one atom's removal didn't predict the measured activation energies of eight whole etches of Si and SiO₂, and missed our mark. Three of those, all by halogens or their atoms, had a stage for which no path to a stable product was found, and the other five were off by 0.8 eV on average (about 80%). These checks, and any counts of repeated searches, are from calculations in our DFT code, another code. The quickest 26 of 28 steps that were searched afresh in both codes had the same sort of outcome, though in one a search found only a part of the path. Their r²SCAN+rVV10 barriers and other energies differed by a mean 0.018 eV (under 2%), and by at most 0.05 eV but for two reaction energies (0.13 and 0.28 eV), whose searches probably found different products. The other 2 weren't compared. RPBE has no dispersion term, so can put a state that dispersion binds, as it does a large adsorbed molecule, far too high. The methods' agreement is therefore also counted without it. A value “on a cluster” is a hybrid's on the slab, corrected to the named method on a cluster that is cut from it, and so isn't independent of that hybrid's."}, {"for": ["2, (*O)GeF₃, bond to *O (a back bond)"], "about": "Plane-wave PAW DFT on slabs in VASP 6.6.1, with no zero-point terms. A learned potential proposed the structures, r²SCAN+rVV10 converged them, and any other method is a single point on those. Where 17 saddles from the same search were set against experiments, mostly for small molecules on silicon and metals, r²SCAN+rVV10's energy from the gas was off by 0.38 eV on average (70% of their mean size), and too low in 16. Against seven measured activation energies of eliminations from silanes, halodisilanes and germanes in the gas, r²SCAN+rVV10 with zero-point terms was off by 0.18 eV on average (8%), and missed our mark on the changes between like reactions (0.28 eV off, or about 100% of their mean size). On those molecules ωB97M-V (7%) and CCSD(T) (5%) met our marks. The highest step of one atom's removal didn't predict the measured activation energies of eight whole etches of Si and SiO₂, and missed our mark. Three of those, all by halogens or their atoms, had a stage for which no path to a stable product was found, and the other five were off by 0.8 eV on average (about 80%). These checks, and any counts of repeated searches, are from calculations in our DFT code, another code. The quickest 26 of 28 steps that were searched afresh in both codes had the same sort of outcome, though in one a search found only a part of the path. Their r²SCAN+rVV10 barriers and other energies differed by a mean 0.018 eV (under 2%), and by at most 0.05 eV but for two reaction energies (0.13 and 0.28 eV), whose searches probably found different products. The other 2 weren't compared. RPBE has no dispersion term, so can put a state that dispersion binds, as it does a large adsorbed molecule, far too high. The methods' agreement is therefore also counted without it."}], "members": [{"member": "0, (*O)₃GeF, bond to *O (a back bond)", "r²SCAN+rVV10": 1.11, "CCSD(T) on a cluster": 1.43, "HSE06-D3(BJ)": 1.26, "rev-vdW-DF2": 1.13, "RPBE": 1.21, "ωB97M-V on a cluster": 1.27}, {"member": "1, (*O)₂GeF₂, bond to *O (a back bond)", "r²SCAN+rVV10": 0.81, "HSE06-D3(BJ)": 0.97, "rev-vdW-DF2": 0.85, "RPBE": 1.0, "ωB97M-V on a cluster": 0.95}, {"member": "2, (*O)GeF₃, bond to *O (a back bond)", "note": "Its own record lists a doubt. It counts from a form of the surface 0.27 eV below the prepared one.", "r²SCAN+rVV10": 1.01, "HSE06-D3(BJ)": 1.09, "rev-vdW-DF2": 0.91, "RPBE": 1.16}], "agreement": {"margin": 0.03, "all methods but CCSD(T) on a cluster and RPBE and ωB97M-V on a cluster": {"on_each_member's_sign": {"agree": 3, "disagree": 0}, "on_each_pair's_order": {"agree": 3, "disagree": 0}}, "all methods": {"on_each_member's_sign": {"agree": 3, "disagree": 0}, "on_each_pair's_order": {"agree": 3, "disagree": 0}}, "HSE06-D3(BJ) against r²SCAN+rVV10": {"on_each_member's_sign": {"agree": 3, "disagree": 0}, "on_each_pair's_order": {"agree": 3, "disagree": 0}, "mean_difference": 0.13, "mean_absolute_difference_as_percent_of_the_mean_size": 13.3, "mean_absolute_difference_in_changes_between_members_as_percent_of_their_mean_size": 26.7}, "rev-vdW-DF2 against r²SCAN+rVV10": {"on_each_member's_sign": {"agree": 3, "disagree": 0}, "on_each_pair's_order": {"agree": 3, "disagree": 0}, "mean_difference": -0.0133, "mean_absolute_difference_as_percent_of_the_mean_size": 5.5, "mean_absolute_difference_in_changes_between_members_as_percent_of_their_mean_size": 46.7}, "RPBE against r²SCAN+rVV10": {"on_each_member's_sign": {"agree": 3, "disagree": 0}, "on_each_pair's_order": {"agree": 3, "disagree": 0}, "mean_difference": 0.147, "mean_absolute_difference_as_percent_of_the_mean_size": 15.0, "mean_absolute_difference_in_changes_between_members_as_percent_of_their_mean_size": 30.0}, "ωB97M-V on a cluster against r²SCAN+rVV10": {"on_each_member's_sign": {"agree": 2, "disagree": 0}, "on_each_pair's_order": {"agree": 1, "disagree": 0}, "mean_difference": 0.15, "mean_absolute_difference_as_percent_of_the_mean_size": 15.6, "mean_absolute_difference_in_changes_between_members_as_percent_of_their_mean_size": 6.7}}}, {"quantity": "the saddle's energy from the gas, in eV", "methods_and_checks": [{"for": ["0, (*O)₃GeF, bond to *O (a back bond)", "1, (*O)₂GeF₂, bond to *O (a back bond)"], "about": "Plane-wave PAW DFT on slabs in VASP 6.6.1, with no zero-point terms. A learned potential proposed the structures, r²SCAN+rVV10 converged them, and any other method is a single point on those. Where 17 saddles from the same search were set against experiments, mostly for small molecules on silicon and metals, r²SCAN+rVV10's energy from the gas was off by 0.38 eV on average (70% of their mean size), and too low in 16. Against seven measured activation energies of eliminations from silanes, halodisilanes and germanes in the gas, r²SCAN+rVV10 with zero-point terms was off by 0.18 eV on average (8%), and missed our mark on the changes between like reactions (0.28 eV off, or about 100% of their mean size). On those molecules ωB97M-V (7%) and CCSD(T) (5%) met our marks. The highest step of one atom's removal didn't predict the measured activation energies of eight whole etches of Si and SiO₂, and missed our mark. Three of those, all by halogens or their atoms, had a stage for which no path to a stable product was found, and the other five were off by 0.8 eV on average (about 80%). These checks, and any counts of repeated searches, are from calculations in our DFT code, another code. The quickest 26 of 28 steps that were searched afresh in both codes had the same sort of outcome, though in one a search found only a part of the path. Their r²SCAN+rVV10 barriers and other energies differed by a mean 0.018 eV (under 2%), and by at most 0.05 eV but for two reaction energies (0.13 and 0.28 eV), whose searches probably found different products. The other 2 weren't compared. RPBE has no dispersion term, so can put a state that dispersion binds, as it does a large adsorbed molecule, far too high. The methods' agreement is therefore also counted without it. A value “on a cluster” is a hybrid's on the slab, corrected to the named method on a cluster that is cut from it, and so isn't independent of that hybrid's."}, {"for": ["2, (*O)GeF₃, bond to *O (a back bond)"], "about": "Plane-wave PAW DFT on slabs in VASP 6.6.1, with no zero-point terms. A learned potential proposed the structures, r²SCAN+rVV10 converged them, and any other method is a single point on those. Where 17 saddles from the same search were set against experiments, mostly for small molecules on silicon and metals, r²SCAN+rVV10's energy from the gas was off by 0.38 eV on average (70% of their mean size), and too low in 16. Against seven measured activation energies of eliminations from silanes, halodisilanes and germanes in the gas, r²SCAN+rVV10 with zero-point terms was off by 0.18 eV on average (8%), and missed our mark on the changes between like reactions (0.28 eV off, or about 100% of their mean size). On those molecules ωB97M-V (7%) and CCSD(T) (5%) met our marks. The highest step of one atom's removal didn't predict the measured activation energies of eight whole etches of Si and SiO₂, and missed our mark. Three of those, all by halogens or their atoms, had a stage for which no path to a stable product was found, and the other five were off by 0.8 eV on average (about 80%). These checks, and any counts of repeated searches, are from calculations in our DFT code, another code. The quickest 26 of 28 steps that were searched afresh in both codes had the same sort of outcome, though in one a search found only a part of the path. Their r²SCAN+rVV10 barriers and other energies differed by a mean 0.018 eV (under 2%), and by at most 0.05 eV but for two reaction energies (0.13 and 0.28 eV), whose searches probably found different products. The other 2 weren't compared. RPBE has no dispersion term, so can put a state that dispersion binds, as it does a large adsorbed molecule, far too high. The methods' agreement is therefore also counted without it."}], "members": [{"member": "0, (*O)₃GeF, bond to *O (a back bond)", "r²SCAN+rVV10": 0.42, "CCSD(T) on a cluster": 0.81, "HSE06-D3(BJ)": 0.64, "rev-vdW-DF2": 0.5, "RPBE": 0.85, "ωB97M-V on a cluster": 0.65}, {"member": "1, (*O)₂GeF₂, bond to *O (a back bond)", "r²SCAN+rVV10": 0.11, "HSE06-D3(BJ)": 0.35, "rev-vdW-DF2": 0.22, "RPBE": 0.69, "ωB97M-V on a cluster": 0.35}, {"member": "2, (*O)GeF₃, bond to *O (a back bond)", "note": "Its own record lists a doubt. It counts from a form of the surface 0.27 eV below the prepared one.", "r²SCAN+rVV10": 0.21, "HSE06-D3(BJ)": 0.49, "rev-vdW-DF2": 0.31, "RPBE": 0.87}], "agreement": {"margin": 0.03, "all methods but CCSD(T) on a cluster and RPBE and ωB97M-V on a cluster": {"on_each_member's_sign": {"agree": 3, "disagree": 0}, "on_each_pair's_order": {"agree": 3, "disagree": 0}}, "all methods": {"on_each_member's_sign": {"agree": 3, "disagree": 0}, "on_each_pair's_order": {"agree": 2, "disagree": 0, "too_close_to_tell": 1}}, "HSE06-D3(BJ) against r²SCAN+rVV10": {"on_each_member's_sign": {"agree": 3, "disagree": 0}, "on_each_pair's_order": {"agree": 3, "disagree": 0}, "mean_difference": 0.247, "mean_absolute_difference_as_percent_of_the_mean_size": 100.0, "mean_absolute_difference_in_changes_between_members_as_percent_of_their_mean_size": 19.4}, "rev-vdW-DF2 against r²SCAN+rVV10": {"on_each_member's_sign": {"agree": 3, "disagree": 0}, "on_each_pair's_order": {"agree": 3, "disagree": 0}, "mean_difference": 0.0967, "mean_absolute_difference_as_percent_of_the_mean_size": 39.2, "mean_absolute_difference_in_changes_between_members_as_percent_of_their_mean_size": 9.7}, "RPBE against r²SCAN+rVV10": {"on_each_member's_sign": {"agree": 3, "disagree": 0}, "on_each_pair's_order": {"agree": 2, "disagree": 0, "too_close_to_tell": 1}, "mean_difference": 0.557, "mean_absolute_difference_as_percent_of_the_mean_size": 225.7, "mean_absolute_difference_in_changes_between_members_as_percent_of_their_mean_size": 74.2}, "ωB97M-V on a cluster against r²SCAN+rVV10": {"on_each_member's_sign": {"agree": 2, "disagree": 0}, "on_each_pair's_order": {"agree": 1, "disagree": 0}, "mean_difference": 0.235, "mean_absolute_difference_as_percent_of_the_mean_size": 88.7, "mean_absolute_difference_in_changes_between_members_as_percent_of_their_mean_size": 3.2}}}, {"quantity": "the adsorption energy, in eV", "methods_and_checks": [{"for": ["0, (*O)₃GeF, bond to *O (a back bond)", "1, (*O)₂GeF₂, bond to *O (a back bond)"], "about": "Plane-wave PAW DFT on slabs in VASP 6.6.1, with no zero-point terms. A learned potential proposed the structures, r²SCAN+rVV10 converged them, and any other method is a single point on those. Where 17 saddles from the same search were set against experiments, mostly for small molecules on silicon and metals, r²SCAN+rVV10's energy from the gas was off by 0.38 eV on average (70% of their mean size), and too low in 16. Against seven measured activation energies of eliminations from silanes, halodisilanes and germanes in the gas, r²SCAN+rVV10 with zero-point terms was off by 0.18 eV on average (8%), and missed our mark on the changes between like reactions (0.28 eV off, or about 100% of their mean size). On those molecules ωB97M-V (7%) and CCSD(T) (5%) met our marks. The highest step of one atom's removal didn't predict the measured activation energies of eight whole etches of Si and SiO₂, and missed our mark. Three of those, all by halogens or their atoms, had a stage for which no path to a stable product was found, and the other five were off by 0.8 eV on average (about 80%). These checks, and any counts of repeated searches, are from calculations in our DFT code, another code. The quickest 26 of 28 steps that were searched afresh in both codes had the same sort of outcome, though in one a search found only a part of the path. Their r²SCAN+rVV10 barriers and other energies differed by a mean 0.018 eV (under 2%), and by at most 0.05 eV but for two reaction energies (0.13 and 0.28 eV), whose searches probably found different products. The other 2 weren't compared. RPBE has no dispersion term, so can put a state that dispersion binds, as it does a large adsorbed molecule, far too high. The methods' agreement is therefore also counted without it. A value “on a cluster” is a hybrid's on the slab, corrected to the named method on a cluster that is cut from it, and so isn't independent of that hybrid's."}, {"for": ["2, (*O)GeF₃, bond to *O (a back bond)"], "about": "Plane-wave PAW DFT on slabs in VASP 6.6.1, with no zero-point terms. A learned potential proposed the structures, r²SCAN+rVV10 converged them, and any other method is a single point on those. Where 17 saddles from the same search were set against experiments, mostly for small molecules on silicon and metals, r²SCAN+rVV10's energy from the gas was off by 0.38 eV on average (70% of their mean size), and too low in 16. Against seven measured activation energies of eliminations from silanes, halodisilanes and germanes in the gas, r²SCAN+rVV10 with zero-point terms was off by 0.18 eV on average (8%), and missed our mark on the changes between like reactions (0.28 eV off, or about 100% of their mean size). On those molecules ωB97M-V (7%) and CCSD(T) (5%) met our marks. The highest step of one atom's removal didn't predict the measured activation energies of eight whole etches of Si and SiO₂, and missed our mark. Three of those, all by halogens or their atoms, had a stage for which no path to a stable product was found, and the other five were off by 0.8 eV on average (about 80%). These checks, and any counts of repeated searches, are from calculations in our DFT code, another code. The quickest 26 of 28 steps that were searched afresh in both codes had the same sort of outcome, though in one a search found only a part of the path. Their r²SCAN+rVV10 barriers and other energies differed by a mean 0.018 eV (under 2%), and by at most 0.05 eV but for two reaction energies (0.13 and 0.28 eV), whose searches probably found different products. The other 2 weren't compared. RPBE has no dispersion term, so can put a state that dispersion binds, as it does a large adsorbed molecule, far too high. The methods' agreement is therefore also counted without it."}], "members": [{"member": "0, (*O)₃GeF, bond to *O (a back bond)", "r²SCAN+rVV10": -0.69, "CCSD(T) on a cluster": -0.61, "HSE06-D3(BJ)": -0.62, "rev-vdW-DF2": -0.63, "RPBE": -0.35, "ωB97M-V on a cluster": -0.62}, {"member": "1, (*O)₂GeF₂, bond to *O (a back bond)", "r²SCAN+rVV10": -0.71, "HSE06-D3(BJ)": -0.61, "rev-vdW-DF2": -0.63, "RPBE": -0.32, "ωB97M-V on a cluster": -0.6}, {"member": "2, (*O)GeF₃, bond to *O (a back bond)", "note": "Its own record lists a doubt. It counts from a form of the surface 0.27 eV below the prepared one.", "r²SCAN+rVV10": -0.66, "HSE06-D3(BJ)": -0.6, "rev-vdW-DF2": -0.61, "RPBE": -0.29}], "agreement": {"margin": 0.03, "all methods but CCSD(T) on a cluster and RPBE and ωB97M-V on a cluster": {"on_each_member's_sign": {"agree": 3, "disagree": 0}, "on_each_pair's_order": {"agree": 0, "disagree": 0, "too_close_to_tell": 3}}, "all methods": {"on_each_member's_sign": {"agree": 3, "disagree": 0}, "on_each_pair's_order": {"agree": 0, "disagree": 0, "too_close_to_tell": 3}}, "HSE06-D3(BJ) against r²SCAN+rVV10": {"on_each_member's_sign": {"agree": 3, "disagree": 0}, "on_each_pair's_order": {"agree": 0, "disagree": 0, "too_close_to_tell": 3}, "mean_difference": 0.0767, "mean_absolute_difference_as_percent_of_the_mean_size": 11.2, "mean_absolute_difference_in_changes_between_members_as_percent_of_their_mean_size": 80.0}, "rev-vdW-DF2 against r²SCAN+rVV10": {"on_each_member's_sign": {"agree": 3, "disagree": 0}, "on_each_pair's_order": {"agree": 0, "disagree": 0, "too_close_to_tell": 3}, "mean_difference": 0.0633, "mean_absolute_difference_as_percent_of_the_mean_size": 9.2, "mean_absolute_difference_in_changes_between_members_as_percent_of_their_mean_size": 60.0}, "RPBE against r²SCAN+rVV10": {"on_each_member's_sign": {"agree": 3, "disagree": 0}, "on_each_pair's_order": {"agree": 0, "disagree": 0, "too_close_to_tell": 3}, "mean_difference": 0.367, "mean_absolute_difference_as_percent_of_the_mean_size": 53.4, "mean_absolute_difference_in_changes_between_members_as_percent_of_their_mean_size": 100.0}, "ωB97M-V on a cluster against r²SCAN+rVV10": {"on_each_member's_sign": {"agree": 2, "disagree": 0}, "on_each_pair's_order": {"agree": 0, "disagree": 0, "too_close_to_tell": 1}, "mean_difference": 0.09, "mean_absolute_difference_as_percent_of_the_mean_size": 12.9, "mean_absolute_difference_in_changes_between_members_as_percent_of_their_mean_size": null}}}, {"quantity": "the reaction energy, in eV", "methods_and_checks": [{"for": ["0, (*O)₃GeF, bond to *O (a back bond)", "1, (*O)₂GeF₂, bond to *O (a back bond)"], "about": "Plane-wave PAW DFT on slabs in VASP 6.6.1, with no zero-point terms. A learned potential proposed the structures, r²SCAN+rVV10 converged them, and any other method is a single point on those. Where 17 saddles from the same search were set against experiments, mostly for small molecules on silicon and metals, r²SCAN+rVV10's energy from the gas was off by 0.38 eV on average (70% of their mean size), and too low in 16. Against seven measured activation energies of eliminations from silanes, halodisilanes and germanes in the gas, r²SCAN+rVV10 with zero-point terms was off by 0.18 eV on average (8%), and missed our mark on the changes between like reactions (0.28 eV off, or about 100% of their mean size). On those molecules ωB97M-V (7%) and CCSD(T) (5%) met our marks. The highest step of one atom's removal didn't predict the measured activation energies of eight whole etches of Si and SiO₂, and missed our mark. Three of those, all by halogens or their atoms, had a stage for which no path to a stable product was found, and the other five were off by 0.8 eV on average (about 80%). These checks, and any counts of repeated searches, are from calculations in our DFT code, another code. The quickest 26 of 28 steps that were searched afresh in both codes had the same sort of outcome, though in one a search found only a part of the path. Their r²SCAN+rVV10 barriers and other energies differed by a mean 0.018 eV (under 2%), and by at most 0.05 eV but for two reaction energies (0.13 and 0.28 eV), whose searches probably found different products. The other 2 weren't compared. RPBE has no dispersion term, so can put a state that dispersion binds, as it does a large adsorbed molecule, far too high. The methods' agreement is therefore also counted without it. A value “on a cluster” is a hybrid's on the slab, corrected to the named method on a cluster that is cut from it, and so isn't independent of that hybrid's."}, {"for": ["2, (*O)GeF₃, bond to *O (a back bond)"], "about": "Plane-wave PAW DFT on slabs in VASP 6.6.1, with no zero-point terms. A learned potential proposed the structures, r²SCAN+rVV10 converged them, and any other method is a single point on those. Where 17 saddles from the same search were set against experiments, mostly for small molecules on silicon and metals, r²SCAN+rVV10's energy from the gas was off by 0.38 eV on average (70% of their mean size), and too low in 16. Against seven measured activation energies of eliminations from silanes, halodisilanes and germanes in the gas, r²SCAN+rVV10 with zero-point terms was off by 0.18 eV on average (8%), and missed our mark on the changes between like reactions (0.28 eV off, or about 100% of their mean size). On those molecules ωB97M-V (7%) and CCSD(T) (5%) met our marks. The highest step of one atom's removal didn't predict the measured activation energies of eight whole etches of Si and SiO₂, and missed our mark. Three of those, all by halogens or their atoms, had a stage for which no path to a stable product was found, and the other five were off by 0.8 eV on average (about 80%). These checks, and any counts of repeated searches, are from calculations in our DFT code, another code. The quickest 26 of 28 steps that were searched afresh in both codes had the same sort of outcome, though in one a search found only a part of the path. Their r²SCAN+rVV10 barriers and other energies differed by a mean 0.018 eV (under 2%), and by at most 0.05 eV but for two reaction energies (0.13 and 0.28 eV), whose searches probably found different products. The other 2 weren't compared. RPBE has no dispersion term, so can put a state that dispersion binds, as it does a large adsorbed molecule, far too high. The methods' agreement is therefore also counted without it."}], "members": [{"member": "0, (*O)₃GeF, bond to *O (a back bond)", "note": "It's to the lowest product found, which is at another bond or site than the path. The path's own is +0.17 eV in r²SCAN+rVV10.", "r²SCAN+rVV10": -0.35, "HSE06-D3(BJ)": -0.19, "rev-vdW-DF2": -0.24, "RPBE": 0.06}, {"member": "1, (*O)₂GeF₂, bond to *O (a back bond)", "r²SCAN+rVV10": -0.38, "HSE06-D3(BJ)": -0.21, "rev-vdW-DF2": -0.27, "RPBE": 0.09, "ωB97M-V on a cluster": -0.22}, {"member": "2, (*O)GeF₃, bond to *O (a back bond)", "note": "Its own record lists a doubt. It counts from a form of the surface 0.27 eV below the prepared one. It's to the lowest product found. The path's own is +0.34 eV in r²SCAN+rVV10.", "r²SCAN+rVV10": 0.29, "HSE06-D3(BJ)": 0.23, "rev-vdW-DF2": 0.11, "RPBE": -0.51}], "agreement": {"margin": 0.03, "all methods but RPBE and ωB97M-V on a cluster": {"on_each_member's_sign": {"agree": 3, "disagree": 0}, "on_each_pair's_order": {"agree": 2, "disagree": 0, "too_close_to_tell": 1}}, "all methods": {"on_each_member's_sign": {"agree": 0, "disagree": 3}, "on_each_pair's_order": {"agree": 0, "disagree": 2, "too_close_to_tell": 1}}, "HSE06-D3(BJ) against r²SCAN+rVV10": {"on_each_member's_sign": {"agree": 3, "disagree": 0}, "on_each_pair's_order": {"agree": 2, "disagree": 0, "too_close_to_tell": 1}, "mean_difference": 0.09, "mean_absolute_difference_as_percent_of_the_mean_size": 38.2, "mean_absolute_difference_in_changes_between_members_as_percent_of_their_mean_size": 34.3}, "rev-vdW-DF2 against r²SCAN+rVV10": {"on_each_member's_sign": {"agree": 3, "disagree": 0}, "on_each_pair's_order": {"agree": 2, "disagree": 0, "too_close_to_tell": 1}, "mean_difference": 0.0133, "mean_absolute_difference_as_percent_of_the_mean_size": 39.2, "mean_absolute_difference_in_changes_between_members_as_percent_of_their_mean_size": 43.3}, "RPBE against r²SCAN+rVV10": {"on_each_member's_sign": {"agree": 0, "disagree": 3}, "on_each_pair's_order": {"agree": 0, "disagree": 2, "too_close_to_tell": 1}, "mean_difference": 0.0267, "mean_absolute_difference_as_percent_of_the_mean_size": 164.7, "mean_absolute_difference_in_changes_between_members_as_percent_of_their_mean_size": 189.6}}}]}